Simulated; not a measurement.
{"material": "amorphous W₆₈Y₂₀Al₁₂", "nominal_atomic_percent": {"Al": 12.0, "W": 68.0, "Y": 20.0}, "how_its_cells_were_made": "The learned potential PET-MAD-S 1.6 cooled 6 melts of about 100 atoms (starting temperature 3000 to 3600 K) at 33 to 39 K/ps, with its pressure corrected to DFT's, to 45% of their starting temperature, and then to 300 K in a few ps. VASP, in r²SCAN at one k-point, without spin, then relaxed each glass's atoms and volume at 0 K. So fast a quench leaves more disorder than a real glass has, and the composition may really crystallise or unmix.", "caution": "Some of these results are doubtful; see the notes after them.", "cell": "Number 4 of 6. One cell's values scatter about the glass's.", "atoms_in_the_cell": {"Al": 12, "W": 68, "Y": 20}, "structure": {"method": "A learned potential's quench, relaxed in r²SCAN by VASP.", "cubic_cell_side_angstrom": 12.431, "positions_angstrom": {"Al": [[12.37, 7.05, 11.26], [8.43, 3.09, 2.86], [2.81, 9.95, 2.07], [9.25, 0.19, 10.98], [3.15, 3.86, 7.88], [2.53, 6.83, 6.23], [7.3, 11.36, 12.18], [8.9, 5.64, 2.92], [0.57, 4.34, 6.72], [8.04, 11.55, 8.83], [9.76, 9.57, 7.34], [0.07, 6.55, 1.34]], "W": [[3.59, 2.09, 3.5], [8.08, 1.8, 9.22], [11.97, 9.41, 0.36], [0.67, 2.99, 4.35], [8.45, 1.24, 1.01], [4.55, 6.71, 4.14], [10.49, 12.16, 8.56], [8.53, 11.55, 5.97], [5.4, 9.06, 3.07], [11.18, 11.54, 5.94], [1.17, 1.16, 11.75], [6.54, 6.48, 1.91], [1.01, 2.64, 8.82], [10.91, 10.51, 3.28], [3.02, 3.28, 10.48], [0.38, 8.96, 2.7], [7.02, 9.63, 7.52], [3.01, 4.41, 5.02], [11.78, 11.57, 10.96], [4.97, 4.84, 12.06], [4.73, 10.16, 0.08], [2.5, 5.62, 0.17], [2.0, 10.87, 11.93], [1.97, 8.21, 0.23], [0.16, 11.79, 1.39], [4.8, 2.62, 6.33], [3.41, 2.81, 0.67], [7.07, 3.61, 7.49], [1.28, 0.07, 9.38], [5.57, 8.12, 6.07], [5.04, 5.4, 9.37], [5.55, 0.56, 1.14], [4.05, 0.2, 5.56], [4.69, 7.98, 8.47], [1.93, 11.54, 7.07], [2.09, 1.95, 6.3], [5.96, 3.07, 1.74], [9.35, 2.94, 11.44], [6.08, 9.88, 10.11], [0.87, 1.89, 1.88], [4.58, 11.69, 3.18], [3.69, 0.7, 11.18], [1.54, 4.4, 2.31], [3.44, 10.77, 9.72], [3.59, 1.01, 8.34], [11.06, 1.3, 0.27], [6.58, 2.07, 11.66], [11.91, 1.59, 6.67], [6.92, 8.98, 1.06], [0.86, 9.25, 10.22], [5.34, 2.71, 9.33], [5.82, 12.42, 9.92], [4.31, 7.43, 1.14], [2.29, 7.07, 2.92], [9.99, 11.23, 0.78], [4.95, 5.51, 6.82], [7.35, 4.36, 10.24], [7.79, 4.45, 0.59], [9.25, 1.42, 6.93], [4.09, 4.84, 2.44], [12.24, 10.25, 8.12], [2.22, 9.01, 8.01], [6.05, 10.75, 5.22], [2.89, 0.16, 1.35], [11.25, 1.72, 9.91], [4.66, 10.77, 7.49], [6.39, 0.63, 7.29], [3.67, 8.24, 10.78]], "Y": [[7.76, 6.67, 8.02], [10.96, 3.9, 1.82], [9.89, 4.02, 5.44], [12.33, 8.79, 5.56], [6.79, 1.3, 4.36], [6.6, 7.25, 11.25], [0.17, 3.97, 11.53], [8.22, 8.22, 4.69], [3.09, 9.59, 5.02], [1.24, 12.18, 4.14], [9.65, 6.04, 11.61], [9.58, 9.45, 10.49], [6.49, 4.6, 4.52], [12.17, 6.0, 4.27], [2.05, 6.08, 9.43], [10.25, 4.07, 8.59], [10.56, 1.01, 3.58], [7.88, 11.15, 2.87], [11.58, 7.24, 8.3], [9.73, 8.15, 1.77]]}}, "density": {"method": "The volume that VASP's r²SCAN gave after the learned potential's quench.", "known_error": "Against 31 measured amorphous metals it was 3% high on average, and its root-mean-square error in a change was 9%.", "g_per_cm3": 12.6}, "resistivity": {"method": "Calculated by the Kubo–Greenwood formula, in r²SCAN without spin, by our plane-wave PAW DFT code, at 500 eV on a shifted 3×3×3 mesh. The formula's delta function is broadened to a half-width of 0.1 eV at 1/e of its height. The conductivity is averaged over the axes. The structure is VASP's relaxed one, with no thermal motion, so the temperature enters only by the Fermi function. Spin–orbit coupling, localisation beyond the cell, and a real sample's impurities, voids and surfaces are left out.", "known_error": "It narrowly missed our bar on 93 measured amorphous metals with under 40% of Mn, Fe and Co. It was about 10% low on average, and the root-mean-square error of the logarithm was 26% (32% among films), against 53% for one constant. By a split made afterwards, the 71 that are based on transition metals give 21% against 28%, with 83% of clearly different pairs in the right order, where our bar is 85%. All ten that measure over 300 µΩ cm came out at 0.4 to 0.7 of that. Only one of the 93 held nitrogen, and none was a boride or phosphide of an early transition metal.", "at_300_k_microohm_cm": 175.0, "at_other_broadenings_microohm_cm": {"0.05 eV": 179.0, "0.2 eV": 173.0, "0.4 eV": 168.0}, "notes_on_the_results": {"cautions": ["Among the checked alloys that were calculated at 100 to 200 µΩ cm, one constant did as well as this method (22%), so a small difference from another such alloy may not be real."]}}, "density_of_states": {"method": "Our sums over the same levels, in r²SCAN without spin, by our plane-wave PAW DFT code, each broadened by exp(−x²/s²) with s = 0.15 eV, and counting both spins.", "known_error": "It wasn't checked against measurements. A measured Sommerfeld coefficient is larger than the bare one, by the electrons' coupling to vibrations and spins.", "at_the_fermi_level_per_ev_and_atom": 0.74}, "notes_on_the_results": {"caution": ["Some or all of this alloy's cells have partly unmixed, into domains about as wide as a cell. So the values can depend on the cell's size, and needn't be a uniform glass's."]}, "run_times": ["r²SCAN ground state and Kubo–Greenwood sums in our DFT code (100 atoms): 327 s on 16 vCPUs (AMD EPYC)."]}